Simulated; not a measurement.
{"formula": "BiTaO4", "space_group": "Pnc2", "property": "orbital make-up of the electronic states", "method": {"name": "r²SCAN, with Löwdin's projections of the states", "program": "our DFT code", "known_error": "In our tests on 61 crystals, our DFT code and VASP agreed within 0.05 eV on a centre and 1 point on a share nine times in ten, but another choice of orbitals often changes a share by 10 to 60% of itself, and typically moves a centre by 0.1 eV, or by 0.3 for an early metal's d and 0.7 for a metal's p."}, "notes": ["Our DFT code projects the states on free atoms' orbitals, made orthogonal by Löwdin's method, and our own script averages over energy, so counts and shares are approximate.", "A shell's centre is the mean energy of the middle 80% of its filled states, over all its element's atoms, and its marks are the means around their 10% and 90% points. Its count includes its share of the bonds, so a formally empty shell has one too.", "What a shell has below the lowest energy that is counted, as in the 2s bands of N, O and F, is left out, so its count can be short.", "Energies are from the valence-band top, and states are counted down to −12 eV, or −17 for Bi 6s. A shell may have gaps between its marks, so its centre is a mean and needn't be a level. Weight in a distant band can pull a mark far out, and the centre too.", "The shares of the highest filled and the lowest empty state are means over any states that are degenerate with them. Those within 0.3 eV can differ, since a flatter band nearby can outweigh that state.", "The rest of the states lies in shells that aren't named, such as most elements' outer s, or in no orbital, as between the atoms. Most metals' empty p shells aren't projected on, so their neighbours' counts and shares take in part of that weight.", "These states are calculated without spin–orbit coupling, which would split Bi 6p and Ta 5d.", "The remaining notes are on the crystal's structure and ground state.", "With spin–orbit coupling a gap in r²SCAN is usually too narrow, so it needn't be nearer the real one than the gap without."], "caution": "The crystal's structure or ground state is in some doubt; see the notes after the results.", "values": {"filled_shells": {"Bi 6s": {"electrons_per_atom": 1.8, "centre_eV": -7.69, "lower_mark_eV": -9.7, "upper_mark_eV": -0.3}, "Bi 6p": {"electrons_per_atom": 1.2, "centre_eV": -3.96, "lower_mark_eV": -5.3, "upper_mark_eV": -1.6}, "Ta 5d": {"electrons_per_atom": 2.3, "centre_eV": -3.81, "lower_mark_eV": -5.3, "upper_mark_eV": -1.7}, "O 2p": {"electrons_per_atom": 4.9, "centre_eV": -2.7, "lower_mark_eV": -5.0, "upper_mark_eV": -0.8}}, "shares_within_0.3_eV_of_the_valence_band_top_percent": {"O 2p": 74, "Bi 6s": 17, "Ta 5d": 3, "Bi 6p": 3, "the rest": 3}, "shares_within_0.3_eV_of_the_conduction_band_bottom_percent": {"Ta 5d": 50, "Bi 6p": 33, "O 2p": 9, "the rest": 7}, "shares_of_the_highest_filled_state_percent": {"O 2p": 76, "Bi 6s": 17, "Bi 6p": 3, "Ta 5d": 2, "the rest": 3}, "shares_of_the_lowest_empty_state_percent": {"Ta 5d": 47, "Bi 6p": 30, "O 2p": 11, "the rest": 11}}, "structure": {"cell": {"a": 5.431, "b": 5.301, "c": 5.718}, "sites": [["Bi", "2a", 0, 0, 0], ["Ta", "2b", 0.5, 0, 0.3983], ["O", "4c", 0.2023, 0.1644, 0.3031], ["O", "4c", 0.3573, 0.742, 0.1037]], "relaxed_in": "r²SCAN", "starting_structure": "a calculated one from the Alexandria database"}, "ground_state": {"method": "r²SCAN", "program": "our DFT code", "energy_above_hull_meV_per_atom": 61, "magnetic_order": "none"}, "notes_on_the_results": {"notes": ["The remaining notes are on the crystal's structure and ground state.", "The crystal lies 61 meV per atom above another structure of this formula, a measured one (COD 1532721) in space group Pnna.", "Without spin–orbit coupling, a wide gap in r²SCAN of an oxide of Bi is typically within about 10% of the measured edge of absorption."]}, "run_times": {"this_property": ["Our DFT code, r²SCAN single point with density of states (12 atoms, 5×5×5 k-mesh, 1,100-point k-mesh for the density of states): 23 s on 16 vCPUs (AMD EPYC)."]}}